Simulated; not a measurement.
{"formula": "C9H7N3O", "space_group": "C2/c", "property": "spin–orbit splittings at the band edges", "method": {"name": "r²SCAN with spin–orbit coupling", "program": "dft", "known_error": "In our tests on 11 semiconductors with no atom heavier than tellurium, r²SCAN's split-off energies were typically 5% under the measured ones (in Carrier and Wei, arXiv:cond-mat/0403409), while its gaps are usually too narrow, and its spin splittings have had only one test against measurement (Sakano et al., arXiv:1205.3005)."}, "notes": ["The bands, and so the gap, were made self-consistent with spin–orbit coupling, with no atom moved.", "The crystal has an inversion, which with time reversal keeps every level twofold, so no band's spins are split.", "Coordinates of k are in the reciprocal axes of the conventional cell.", "The remaining notes are on the crystal's structure and ground state.", "In a crystal of molecules, the gap in r²SCAN+rVV10 was typically 35 to 45% narrower than by G₀W₀ in our tests."], "values": {"r²SCAN_gap_without_the_coupling_eV": 2.7, "r²SCAN_gap_with_the_coupling_eV": 2.7, "valence_top_at": "near k = (0.67, 0, −0.5)", "conduction_bottom_at": "zone-boundary point k = (1, 0, 0)", "valence_spin_splitting_meV": 0, "valence_spin_splitting_coefficient_α_eV_Å": 0, "conduction_spin_splitting_meV": 0, "conduction_spin_splitting_coefficient_α_eV_Å": 0}, "structure": {"cell": {"a": 20.515, "b": 6.821, "c": 12.095, "beta": 116.53}, "sites": [["C", "8f", 0.0818, 0.1162, 0.2051], ["C", "8f", 0.1027, 0.1541, 0.1124], ["C", "8f", 0.1068, 0.3919, 0.7851], ["C", "8f", 0.1377, 0.3557, 0.5918], ["C", "8f", 0.1344, 0.0791, 0.3252], ["C", "8f", 0.1758, 0.155, 0.1393], ["C", "8f", 0.1939, 0.3793, 0.7147], ["C", "8f", 0.2079, 0.081, 0.3532], ["C", "8f", 0.2291, 0.1186, 0.26], ["H", "8f", 0.0008, 0.3919, 0.6453], ["H", "8f", 0.0244, 0.117, 0.1827], ["H", "8f", 0.062, 0.1859, 0.0195], ["H", "8f", 0.1182, 0.0453, 0.3969], ["H", "8f", 0.1488, 0.3379, 0.5132], ["H", "8f", 0.1924, 0.1882, 0.0679], ["H", "8f", 0.2479, 0.0464, 0.4467], ["O", "8f", 0.0874, 0.3941, 0.8684], ["N", "8f", 0.0551, 0.3835, 0.6634], ["N", "8f", 0.0691, 0.361, 0.5674], ["N", "8f", 0.1782, 0.6021, 0.3085]], "relaxed_in": "r²SCAN+rVV10", "starting_structure": "a measured one from the Crystallography Open Database"}, "ground_state": {"method": "r²SCAN+rVV10", "program": "dft", "energy_above_hull_meV_per_atom": 250, "magnetic_order": "none"}, "notes_on_the_results": {"notes": ["Without the coupling, neither edge is a threefold level that lies clear of the other bands, so no split-off energy is given."]}, "run_times": {"this_property": ["r²SCAN single point, 2 runs (80 atoms): 13 s (16 k-points) and 27 s (60 k-points) on 16 vCPUs (Intel Xeon).", "r²SCAN single point with band energies, 2 runs (80 atoms, 16 k-points): 15 s (bands at 16 k-points) and 24 s (bands at 51 k-points) on 16 vCPUs (Intel Xeon).", "r²SCAN+SOC single point with band energies (80 atoms, 16 k-points, with a search for the band edges over many further k-points): 63 s on 16 vCPUs (Intel Xeon).", "Together these used 38 vCPU-minutes."]}}